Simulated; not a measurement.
{"formula": "V4As3", "space_group": "C2/m", "property": "altermagnetism and spin splitting", "method": {"name": "r²SCAN", "program": "dft", "known_error": "Its classing of a given order agreed with a second analysis for all 137 antiferromagnets in our tests, so it is as sure as the calculated order and structure."}, "notes": ["In the calculated order, spins are opposed in all of the V2–V5 pairs at 2.69 Å and in all of the V2–V4 pairs at 2.85 Å. An element's sites are numbered as they come in the structure. The real crystal's pattern can be another.", "The remaining notes are on the crystal's structure and ground state.", "r²SCAN can give a metal moments that are too large, or that the real one lacks, and can choose the wrong order.", "r²SCAN's large moments on V made several metals' volumes over 5% too large in our tests."], "structure": {"cell": {"a": 13.839, "b": 3.375, "c": 9.47, "beta": 100.52}, "sites": [["V", "2a", 0, 0, 0], ["V", "2c", 0, 0, 0.5], ["V", "4i", 0.2217, 0, 0.1614], ["V", "4i", 0.3457, 0, 0.5575], ["V", "4i", 0.4374, 0, 0.2814], ["As", "4i", 0.0686, 0, 0.2652], ["As", "4i", 0.1834, 0, 0.6527], ["As", "4i", 0.3643, 0, 0.0187]], "relaxed_in": "r²SCAN", "starting_structure": "a measured one from the Crystallography Open Database"}, "values": {"is_altermagnet": false, "largest_spin_moment_within_a_sphere_μB": 1.68}, "ground_state": {"method": "r²SCAN", "program": "dft", "energy_above_hull_meV_per_atom": 0, "magnetic_order": "antiferromagnetic"}, "notes_on_the_results": {"notes": ["It isn't an altermagnet, since a translation takes one spin's atoms to the other's, which makes the two spins' bands the same at every k-point. None of the orders that were searched is one."]}}